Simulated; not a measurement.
{"formula": "LaWN3", "space_group": "R3c", "property": "orbital make-up of the electronic states", "method": {"name": "r²SCAN, with Löwdin's projections of the states", "program": "our DFT code", "known_error": "In our tests on 61 crystals, our DFT code and VASP agreed within 0.05 eV on a centre and 1 point on a share nine times in ten, but another choice of orbitals often changes a share by 10 to 60% of itself, and typically moves a centre by 0.1 eV, or by 0.3 for an early metal's d and 0.7 for a metal's p."}, "notes": ["Our DFT code projects the states on free atoms' orbitals, made orthogonal by Löwdin's method, and our own script averages over energy, so counts and shares are approximate.", "A shell's centre is the mean energy of the middle 80% of its filled states, over all its element's atoms, and its marks are the means around their 10% and 90% points. Its count includes its share of the bonds, so a formally empty shell has one too.", "What a shell has below the lowest energy that is counted, as in the 2s bands of N, O and F, is left out, so its count can be short.", "Energies are from the valence-band top, and states are counted down to −12 eV. A shell may have gaps between its marks, so its centre is a mean and needn't be a level. Weight in a distant band can pull a mark far out, and the centre too.", "The shares of the highest filled and the lowest empty state are means over any states that are degenerate with them. Those within 0.3 eV can differ, since a flatter band nearby can outweigh that state.", "The rest of the states lies in shells that aren't named, such as most elements' outer s, or in no orbital, as between the atoms. Most metals' empty p shells aren't projected on, so their neighbours' counts and shares take in part of that weight.", "The d shell of La is wide enough to take in part of the neighbours' states, so its weight in the filled states can be too high.", "The f shell of La is empty in the free atom, so its count is mixed in from other states, and its weight in the filled states depends much on the projection.", "r²SCAN puts the empty f levels of La too low, so their share of the lowest empty states can be too high.", "These states are calculated without spin–orbit coupling, which would split W 5d.", "The remaining notes are on the crystal's structure and ground state.", "The gap in r²SCAN is typically 20 to 30% too narrow, by our tests."], "structure": {"cell": {"a": 5.681, "c": 13.925}, "sites": [["La", "6a", 0, 0, 0], ["W", "6a", 0, 0, 0.2479], ["N", "18b", 0.0006, 0.4511, 0.0186]], "relaxed_in": "r²SCAN", "starting_structure": "a calculated one from the Materials Project"}, "values": {"filled_shells": {"La 5d": {"electrons_per_atom": 1.2, "centre_eV": -3.11, "lower_mark_eV": -5.1, "upper_mark_eV": -0.9}, "La 4f": {"electrons_per_atom": 0.2, "centre_eV": -1.86, "lower_mark_eV": -4.2, "upper_mark_eV": -0.5}, "W 5d": {"electrons_per_atom": 3.4, "centre_eV": -4.26, "lower_mark_eV": -5.7, "upper_mark_eV": -2.1}, "N 2p": {"electrons_per_atom": 4.0, "centre_eV": -2.81, "lower_mark_eV": -5.3, "upper_mark_eV": -0.7}}, "shares_within_0.3_eV_of_the_valence_band_top_percent": {"N 2p": 86, "La 5d": 6, "La 4f": 3, "W 5d": 1, "the rest": 3}, "shares_within_0.3_eV_of_the_conduction_band_bottom_percent": {"W 5d": 54, "N 2p": 27, "La 5d": 9, "La 4f": 5, "the rest": 5}, "shares_of_the_highest_filled_state_percent": {"N 2p": 88, "La 5d": 6, "La 4f": 3, "W 5d": 1, "the rest": 2}, "shares_of_the_lowest_empty_state_percent": {"W 5d": 52, "N 2p": 31, "La 5d": 7, "La 4f": 6, "the rest": 4}}, "ground_state": {"method": "r²SCAN", "program": "our DFT code", "energy_above_hull_meV_per_atom": 0, "magnetic_order": "none"}, "run_times": {"this_property": ["Our DFT code, r²SCAN single point with density of states (10 atoms, 6×6×6 k-mesh, 12×12×12 k-mesh for the density of states): 17 s on 16 vCPUs (AMD EPYC)."]}}